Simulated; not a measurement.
{"defect": "interstitial H", "place": "1.5 Å from the electrode's outer plane at interface 2", "stack": "orthorhombic Hf₀.₅Zr₀.₅O₂ between W(001) electrodes", "series": ["Interstitial H, in a stack of orthorhombic Hf₀.₅Zr₀.₅O₂ between W(001) electrodes, by its depth", "Interstitials at interface 2, in a stack of orthorhombic Hf₀.₅Zr₀.₅O₂ between W(001) electrodes, by the element", "Interstitial H at the interface, for orthorhombic Hf₀.₅Zr₀.₅O₂ between electrodes, by the electrode"], "model": "The clean cell has 258 atoms and an area of 133 Å², with sides of 11.4 and 11.7 Å. It repeats the electrode and the oxide with no vacuum, so it's a shorted capacitor with two interfaces, whose outer planes of metal are 18.3 Å apart. The electrode is 6 atomic planes of bcc W(001). It's strained by +3.0% and −1.2% in the plane, to fit the oxide, which has r²SCAN's lattice. The oxide has its exact formula, with no further oxygen for the electrode. Its interior is polarised across the layers, from interface 2 towards interface 1, and its planes of Hf and Zr alternate. From interface 1 to 2, its planes of 10 cations have 10, 20, 20, 20, 20, 18 and 12 O atoms before, between and after them. At interface 2 the electrode has drawn O outwards, so that the oxide's outer layers there are rebuilt and have O vacancies of their own. The learned potential PET-MAD annealed its faces from 2200 K, with springs that kept the electrode whole and the layers from mixing. r²SCAN took the lowest of 3 such stacks, tried 14 local disturbances on it (none of the last round lowered it by over 0.06 eV), and relaxed its atoms and period. It is one model, and a real interface has many structures.", "method": "Plane-wave PAW DFT, with waves that fade out about a cutoff of 510 eV and end at 561, a shifted 2×2×1 k-mesh and 0.2 eV of Gaussian smearing, extrapolated to none. The meta-GGA r²SCAN relaxed all the atoms. The screened hybrid HSE06, the meta-GGA LAK and the GGA PBEsol are single points on its structures. Each functional's last run had a search for lower electronic states, and a free spin unless a note says otherwise. A hybrid gives the oxide the widest gap of these, and is the least suited to the metal. The learned potential PET-MAD tried it in 14 voids of this region, and relaxed 27 more starts around the best. r²SCAN relaxed 4 of the resulting forms. Before r²SCAN's lowest form was chosen, another learned potential relaxed 64 distortions of the best so far, and r²SCAN relaxed 3 of the new forms that it gave. The lattice is the clean stack's. Every formation energy includes r²SCAN's step to a 4×4×1 mesh, which is −0.01 eV. The oxide's band edges are its bulk's in the same functional, lined up by the potential at its inner atoms. The cell is neutral, so any charge on the defect comes from the electrodes, whose Fermi level sets it. Every value is for this cell's 7.5 × 10¹³ defects per cm², with no correction to a lone defect. Inside the oxide that density favours smaller charges, lowers a positive defect's levels and raises a negative one's. No value has vibrations or temperature.", "known_errors": "Against 10 measured barriers for electrons, in stacks with stoichiometric interfaces, HSE06 was 1.34 eV off on average (42% of their size), mostly too low. That failed our check, as it did no better between like cases than predicting no change. Against 8 measured barriers for electrons, in stacks with oxidised interfaces, HSE06 was 0.80 eV off on average (25% of their size), mostly too low. That failed our check, as it did no better between like cases than predicting no change. A defect's shift of the barrier had the measured sign in 9 of 9 cases in HSE06, as a median over sites, though 7 of those medians were under 0.1 eV. No formation energy or size of a shift was checked. Where this model's barriers differ from a real gate's, a defect inside the oxide can take another charge there, and its energy differs by about its charge times that. In r²SCAN, doubling the cell's area (at one k-point) lowered the formation energies of charged defects inside the oxide by 0.07 to 0.21 eV in HfO₂ (four cases, averaging 3.5% of their mean size) and by 0.4 to 0.5 eV in SiO₂ (three, 23%). It moved two in amorphous Al₂O₃ by −0.1 and +0.7 eV, the second of which had rebuilt the small cell's glass, and two at an interface by up to 0.06 eV. A harder search, from other random starts, agreed within 0.02 eV in 22 of 23 sampled cases, and lowered one O vacancy in a glass by 1.4 eV (23%). Both used only PET-MAD. Further starts from another learned potential lowered 5 of 50 cases by over 0.1 eV, by a median of 0.4 eV (19%) and up to 4.8, and the method says whether this case had those. No search annealed, so a lower form can still be missed, above all in a glass.", "notes": ["In PBEsol the oxide's inner atoms hold a little charge at the Fermi level, in the tails of the electrode's states or in states of their own."], "conventions": "A formation energy exchanges atoms with H₂ molecules. Edges and peaks count from the Fermi level, and the near atoms' places from the defect, with z rising through the oxide from interface 1 to 2. The barrier runs from the Fermi level to the oxide's conduction edge. The bands' shift fades towards a far electrode because the two are shorted. The barrier's shift follows that of the bands back to the nearer interface, and a positive one raises the electrode's effective work function. A peak is one in the density of Kohn–Sham states on the oxide's atoms near the defect, between −5 and +2.8 eV, and isn't a charge transition level. An orbital of both spins that lay wholly on those atoms would count as two states.", "formation_energy_eV": {"HSE06": -0.86, "LAK": -0.85, "r²SCAN": -0.86, "PBEsol": -0.91}, "electron_barrier_of_the_clean_interface_eV": {"HSE06": 1.59, "LAK": 1.29, "r²SCAN": 1.24, "PBEsol": 1.04}, "shift_of_that_barrier_eV": {"HSE06": -0.04, "LAK": -0.04, "r²SCAN": -0.04, "PBEsol": -0.03}, "agreement_of_the_functionals": {"formation_energy": "the same sign in all, with a spread of 0.06 eV, or 7% of its mean size", "shift_of_the_barrier": "the same sign in all, with a spread of 0.01 eV"}, "relaxed_structure": {"r²SCAN": {"bonds_angstrom": {"H259": {"W9": 1.81, "Zr239": 2.11, "Zr240": 2.31}}, "largest_move_of_a_host_atom_angstrom": {"within 5 Å": 0.17, "beyond": 0.03}, "near_atoms_angstrom": {"H259": [0.0, 0.0, 0.0], "W9": [0.81, -0.66, 1.48], "Zr239": [0.22, -1.51, -1.45], "Zr240": [-0.09, 2.1, -0.97], "O228": [0.24, 0.47, -2.29], "O249": [-1.98, 1.42, -0.48], "O254": [2.3, 1.52, -0.4], "W10": [-1.89, 1.34, 1.56], "O252": [-1.33, -2.73, -0.46], "O237": [-1.51, -1.41, -2.51], "W12": [-1.13, -2.88, 1.46], "W21": [0.22, 1.73, 3.05], "O223": [2.01, -1.3, -2.6], "W5": [2.26, 2.34, 1.42], "W25": [-1.61, -0.91, 3.04], "Zr244": [3.56, -0.41, -1.14], "W8": [3.13, -2.02, 1.5]}}}, "other_minima_without_the_electronic_search": {"r²SCAN": [{"eV_higher": 0.14, "bonded_to": "two Zr and one W"}, {"eV_higher": 0.28, "bonded_to": "two W and one Zr"}, {"eV_higher": 0.57, "bonded_to": "one W and one Zr"}, {"eV_higher": 0.74, "bonded_to": "three W"}]}, "electrons": {"HSE06": {"oxide_edges_nearest_the_defect_in_the_clean_stack_eV": {"valence": -3.98, "conduction": 1.59}, "those_edges_as_the_layer_of_defects_shifts_them_eV": {"valence": -3.99, "conduction": 1.58}, "peaks_that_it_adds_in_that_gap": "none found", "bader_electrons_gained_by_the_electrode": -0.39, "bader_charges": {"H259": -0.59, "W9": -0.04, "Zr239": 2.45, "Zr240": 2.43}, "their_changes_from_the_clean_stack": {"W9": 0.33, "Zr239": 0.13, "Zr240": 0.07}, "spin_on_the_near_atoms_muB": 0.0, "shift_of_the_oxide's_bands_eV_by_distance_from_that_interface": {"4 Å": -0.02, "7 Å": -0.03, "9 Å": -0.02, "12 Å": -0.01, "14 Å": -0.01}}, "LAK": {"oxide_edges_nearest_the_defect_in_the_clean_stack_eV": {"valence": -3.28, "conduction": 1.29}, "those_edges_as_the_layer_of_defects_shifts_them_eV": {"valence": -3.3, "conduction": 1.28}, "peaks_that_it_adds_in_that_gap": "none found", "bader_electrons_gained_by_the_electrode": -0.44, "bader_charges": {"H259": -0.63, "W9": -0.02, "Zr239": 2.44, "Zr240": 2.43}, "their_changes_from_the_clean_stack": {"W9": 0.36, "Zr239": 0.14, "Zr240": 0.06}, "spin_on_the_near_atoms_muB": 0.0, "shift_of_the_oxide's_bands_eV_by_distance_from_that_interface": {"4 Å": -0.03, "7 Å": -0.03, "9 Å": -0.02, "12 Å": -0.01, "14 Å": -0.01}}, "r²SCAN": {"oxide_edges_nearest_the_defect_in_the_clean_stack_eV": {"valence": -3.21, "conduction": 1.24}, "those_edges_as_the_layer_of_defects_shifts_them_eV": {"valence": -3.23, "conduction": 1.22}, "peaks_that_it_adds_in_that_gap": "none found", "bader_electrons_gained_by_the_electrode": -0.41, "bader_charges": {"H259": -0.59, "W9": -0.02, "Zr239": 2.4, "Zr240": 2.39}, "their_changes_from_the_clean_stack": {"W9": 0.34, "Zr239": 0.13, "Zr240": 0.07}, "spin_on_the_near_atoms_muB": 0.0, "shift_of_the_oxide's_bands_eV_by_distance_from_that_interface": {"4 Å": -0.02, "7 Å": -0.03, "9 Å": -0.02, "12 Å": -0.01, "14 Å": -0.01}}, "PBEsol": {"oxide_edges_nearest_the_defect_in_the_clean_stack_eV": {"valence": -2.83, "conduction": 1.04}, "those_edges_as_the_layer_of_defects_shifts_them_eV": {"valence": -2.85, "conduction": 1.02}, "peaks_that_it_adds_in_that_gap": "none found", "bader_electrons_gained_by_the_electrode": -0.36, "bader_charges": {"H259": -0.54, "W9": -0.02, "Zr239": 2.29, "Zr240": 2.28}, "their_changes_from_the_clean_stack": {"W9": 0.31, "Zr239": 0.11, "Zr240": 0.07}, "spin_on_the_near_atoms_muB": 0.0, "shift_of_the_oxide's_bands_eV_by_distance_from_that_interface": {"4 Å": -0.02, "7 Å": -0.02, "9 Å": -0.01, "12 Å": -0.01, "14 Å": 0.0}}}, "run_times": ["survey of an interstitial's places with the learned potential PET-MAD (259 atoms): 128 s on 16 vCPUs (Intel Xeon).", "search of the defect's forms with the learned potential PET-MAD (259 atoms): 276 s on 16 vCPUs (Intel Xeon).", "relaxation with r²SCAN, 8 runs (258 to 259 atoms): 137 to 1,605 s each on 16 vCPUs (AMD EPYC, AMD EPYC 9755, Intel Xeon 6975P-C).", "single point with r²SCAN, 4 runs (258 to 259 atoms): 324 to 2,497 s each on 32 vCPUs (AMD EPYC, AMD EPYC 9755, Intel Xeon).", "relaxations with a learned potential, and not DFT (259 atoms): 13 s on one shared H100.", "single point with HSE06, 2 runs (258 to 259 atoms): 244 to 318 s each on one H100.", "single point with LAK, 2 runs (258 to 259 atoms): 1,555 to 3,058 s each on 32 vCPUs (AMD EPYC, Intel Xeon).", "single point with PBEsol, 2 runs (258 to 259 atoms): 696 to 979 s each on 32 vCPUs (AMD EPYC, Intel Xeon)."]}